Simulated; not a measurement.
{"formula": "Ag2ZnFeF7", "space_group": "Imma", "property": "lattice thermal conductivity", "of": {"temperature_K": 600}, "method": {"name": "the phonons' Boltzmann equation with three-phonon, four-phonon and isotope scattering but none by spins, and wave-like tunnelling between branches, on forces from r²SCAN+U", "program": "The DFT code, phono3py 4.13 and FourPhonon 1.3, with our own scripts for the force constants", "known_error": "In our tests near 300 K, some in PBEsol, crystals that were too anharmonic for this method or had imaginary modes came out at 0.3 to 4 times the measured value."}, "notes": ["The crystal is taken as perfectly ordered, and any mixing of its elements on one kind of site, as in a solid solution, would usually lower the conductivity, and greatly if their masses differ widely.", "The forces are those of the antiferromagnetic state that was calculated, at 0 K. Heat that the spins carry is left out, and so is their scattering of phonons. That scattering would lower the lattice's part, above all where the spins are disordered. In our test at 300 K, MnF₂, MnO and MnTe, and NiO and Fe₂O₃ with a U, came out at 0.7 to 1.4 times their measured conductivities, but Cr₂O₃ at 3.4 times.", "An element's sites are numbered in the order in which the structure lists them.", "Wavevectors q are in the reciprocal axes of the conventional cell. After ≡ comes the shortest equivalent one.", "The remaining notes are on the crystal's structure and ground state.", "In our tests on five chlorides and bromides, the gap in r²SCAN with a U was up to 1.5 eV too narrow. We have tested no fluoride, whose gap may be several eV too narrow.", "r²SCAN+U can choose the wrong magnetic order, or give one to a crystal that really has none."], "caution": "Some of these results are doubtful; see the notes after them.", "structure": {"cell": {"a": 7.467, "b": 10.398, "c": 7.572}, "sites": [["Ag", "4a", 0, 0, 0], ["Ag", "4c", 0.25, 0.25, 0.25], ["Zn", "4b", 0, 0, 0.5], ["Fe", "4d", 0.25, 0.25, 0.75], ["F", "4e", 0, 0.25, 0.8297], ["F", "8h", 0, 0.0965, 0.2723], ["F", "16j", 0.2012, 0.1205, 0.5759]], "relaxed_in": "r²SCAN+U (U = 2.5 eV on Fe)", "starting_structure": "a guess, made by putting other elements into another crystal's structure, and relaxing or resizing it with learned potentials"}, "values": {"conductivity_W_per_m_K": null}, "ground_state": {"method": "r²SCAN+U", "program": "dft", "energy_above_hull_meV_per_atom": 9, "magnetic_order": "antiferromagnetic"}, "notes_on_the_results": {"notes": ["The conductivity isn't settled, since in displacements as large as thermal motion's at 600 K the cubic forces are 35.6% of the harmonic ones, and we trust force constants of the lattice at rest only up to 30%. The fitted force constants give no imaginary phonon.", "Its phonons' widths are on average 32.5% of their frequencies, counting none as over 100%, where we trust this perturbation theory only up to 8%. Without four-phonon scattering, whose calculated rates are unsure once they are so high, the mean width would be 16.2%. The solution itself came to 0.87 W/(m K), as a mean over directions. That and the figures below may be far off, and count as no values. In our tests, crystals that were too anharmonic mostly came out at 0.4 to 0.9 times their measured conductivities, but CuI at 4 times. The force constants were fitted to the forces in 64 randomly displaced supercells, with Born charges found by perturbation theory with PBEsol+U, on the crystal as relaxed in that, with a U of 3.5 eV on Fe.", "By direction, the solution came to 0.88 W/(m K) along a, 0.90 along b and 0.83 along c.", "The heat capacity is 3.00 MJ/(m³ K). In displacements as large as classical thermal motion's, the cubic forces are 36% of the harmonic ones. The strongest bonds set that figure, which says little of a loosely held atom. Over all the modes, most of which carry little heat, the phonons' widths are on average 32.5% of their frequencies, and would be 16.2% without four-phonon scattering. Four-phonon collisions make 41% of the scattering of those that carry the heat.", "Half of the heat is carried by phonons below 163 cm⁻¹, and nine tenths below 476, in a spectrum that reaches 585. Half is carried by free paths of over 0.19 nm, in modes that hold 9.4% of the heat capacity. Half is carried by phonons that are faster than 1.6 km/s, and half by those that live longer than 0.12 ps. These medians follow whichever modes still carry the heat, so more scattering can raise them.", "By frequency, in steps of 100 cm⁻¹ from zero, the shares of the heat are 41, 13, 17, 9, 13 and 7%. By branch, counted from the lowest at each wavevector, the first 6 carry 15, 11, 1, 1, 1 and 1%, and the other 60 together 70%.", "These are the 8 modes with the largest shares of the heat on this mesh of 250 wavevectors, each with its number of equivalent wavevectors, its frequency, speed and lifetime, and their joint share: branch 1 at q = (0, 1/5, 0), ×2, 14 cm⁻¹, 2.1 km/s, 7.9 ps, 3.1%; branch 2 at q = (1/5, 1/5, 0), ×4, 23 cm⁻¹, 1.8 km/s, 3.7 ps, 2.9%; branch 1 at q = (0, 0, 1/5), ×2, 18 cm⁻¹, 2.0 km/s, 4.5 ps, 2.5%; branch 1 at q = (0, 1/5, 1/5), ×4, 20 cm⁻¹, 1.6 km/s, 3.9 ps, 2.3%; branch 1 at q = (1/5, 1/5, 0), ×4, 22 cm⁻¹, 1.6 km/s, 3.4 ps, 2.1%; branch 2 at q = (0, 1/5, 1/5), ×4, 23 cm⁻¹, 1.9 km/s, 2.2 ps, 1.8%; branch 2 at q = (0, 1/5, 0), ×2, 15 cm⁻¹, 2.4 km/s, 3.0 ps, 1.5%; branch 2 at q = (0, 0, 1/5), ×2, 19 cm⁻¹, 1.9 km/s, 2.3 ps, 1.2%. The modes nearest Γ also stand for the longer waves that the mesh misses, so their shares, and those of the lowest frequencies, depend on the mesh. The four-phonon rates are sampled at random, so the lifetime and share of a mode that is scattered mostly that way can be far off.", "It would be 20% higher without four-phonon scattering, the same with one isotope of each element, and the same by relaxation times. Tunnelling between modes gives 81% of it, or 0.71 W/(m K), which is left out of the shares of the heat above. In grains of 100 nm, whose walls scatter every phonon, it is 0.86 W/(m K), or 99% as much. That includes 0.71 W/(m K) of tunnelling, which was calculated again with the walls' scattering added to the modes' widths. Of the heat in those grains, tunnelling aside, half is carried below 173 cm⁻¹ and nine tenths below 477, and the lowest three branches carry 26%. With tunnelling, the conductivity within such a grain is 0.88 W/(m K) along a, 0.89 along b and 0.82 along c. Tunnelling isn't calculated again for the mean values without four-phonon scattering and with one isotope of each element, but is held at 0.71 W/(m K).", "By the fitted force constants, the lowest optical mode at Γ is 34 cm⁻¹, with 100% of its kinetic energy on F (69% on F3 and 31% on F2); and the lowest mode of the waves that double the cell, at the zone-boundary point q = (0, 0, 1) ≡ (0, 1, 0), is 18 cm⁻¹, with 61% of its kinetic energy on F (48% on F3 and 13% on F2), 21% on Ag (21% on Ag1) and 18% on Zn. Under 40 cm⁻¹ the fit can be off by tens of cm⁻¹, and can hide a weak instability. A mode can be low because its atoms are heavy, so these shares needn't show which atom is held most loosely.", "At 600 K its phonons are strongly damped. Heat then also shifts their frequencies, which is left out, and can change the value by a third or more.", "A separate calculation of its harmonic spectrum, by frozen waves, found no imaginary mode at its own wavevectors."]}, "run_times": {"this_property": ["Drawing of randomly displaced supercells: 2 s on 4 vCPUs (AMD EPYC).", "r²SCAN+U single point, 68 runs (spin-polarised): from 14 s (66 atoms, 9 k-points) to 97 s (110 atoms, 12 k-points) on 16 vCPUs (AMD EPYC), summing to 56 min.", "PBEsol+U single point (22 atoms, 3×3×3 k-mesh, spin-polarised): 14 s on 4 vCPUs (AMD EPYC).", "PBEsol+U single point (22 atoms, 5×5×5 k-mesh, spin-polarised): 13 s on 16 vCPUs (AMD EPYC).", "PBEsol+U relaxation (22 atoms, 3×3×3 k-mesh, spin-polarised, 5 steps): 16 s on 16 vCPUs (AMD EPYC).", "PBEsol+U single point with band energies, 2 runs (22 atoms, 5×5×5 k-mesh, spin-polarised): 20 s (bands at 43 k-points) and 22 s (bands at 80 k-points) on 16 vCPUs (AMD EPYC).", "PBEsol+U DFPT permittivity and Born charges with their ground state (22 atoms, 72 k-points, further k-points of its own for the field's response, spin-polarised): 1.7 min on 16 vCPUs (AMD EPYC).", "phono3py and FourPhonon, phonon Boltzmann transport with three-phonon scattering and randomly sampled four-phonon processes, after a fit of force constants to given forces (22 atoms, 250 three-phonon q-points): 4.9 min on 16 vCPUs (AMD EPYC).", "Together these used 17 vCPU-hours."]}}